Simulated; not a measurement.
{"film": "amorphous In–Ga oxide (In:Ga = 3:1)", "defect": "an oxygen vacancy", "method": "Plane-wave PAW DFT in VASP 6.6.1, with the potentials In_d, Ga_d_GW, Zn, O and H, at 450 eV, in a periodic amorphous cell of about 72 metal atoms, made self-consistent at the one k-point (¼, ¼, ¼). Each run begins with a rough one in PBEsol, which in a charged cell gives a BRMIX warning, as it starts from neutral atoms. Every run is a single point at a structure that r²SCAN relaxed in our DFT code, in a cell that a learned potential had quenched. A defect's structure is a minimum from a search about one site. It needn't be the lowest there, nor its charge the stable one. The cell has one defect for about 100 O, and a uniform background cancels any charge. Its O are matched to the perfect film's by the least movement, which also names any vacant site, and a distance from the defect is from the nearest of that site and its H. r²SCAN and LAK are meta-GGAs, and HSE06 is a screened hybrid. A shift is a core electron's binding energy, as XPS sees it, less its element's mean in the perfect cell. An initial-state shift has no hole, and is that of the depth of r²SCAN's 1s level, for the metals too. A shift with the hole comes from the cost in total energy of taking an electron from one atom's O 1s, In 3d, Ga 2p or Zn 2p shell and out of the cell, while the valence electrons relax, without spin, and the atoms and the other core electrons are held. That cost less the 1s level's depth is set against its mean over eight O, or two atoms of that metal, drawn at random from the perfect cell, and the difference is added to the initial-state shift. A defect's cell is aligned with the perfect one on the levels of the half of the atoms that lie furthest from the defect. The atoms described are any hydroxyl's O, the nearest metal to any H on metal and, where electrons are trapped, the nearby metal or pair of metals whose spheres gain most s electrons in r²SCAN. Beside an H, those must also match the metals that hold the electrons in our DFT code. If that leaves no O or no metal, the most changed one is added, which is that within 4 Å whose 1s level the defect moves most, up or down. In, Ga and Zn count as bonded to O within 2.65, 2.35 and 2.5 Å, and to H within 2.45, 2.2 and 2.25, and H to O within 1.3.", "film's_making": "The film is modelled by 8 cubic, periodic and stoichiometric cells of 180 atoms, with no surface and no hydrogen of their own. A learned potential cooled each from a melt, at 10 K/ps from 1,900 to 700 K, at no pressure. r²SCAN relaxed the cells to zero pressure, though a cube keeps a shear stress of about 1 GPa, and aged them: it put a vacancy (neutral, and +2) or a proton at each O, or a hydride beside each metal atom, relaxed, undid that and relaxed again, and kept any form that was over 0.04 eV lower with no O–O or metal–metal bond. A wider search can still find lower ones. A sputtered or ALD film isn't made so, and its structure may differ.", "known_errors": "An initial-state shift can have the wrong sign beside a defect: in our first 450 or so defects, r²SCAN's hole added 0.4 to 1.0 eV at a hydroxyl, and took 0.3 to 1.0 eV from a metal with trapped electrons, 0.2 ± 0.1 from a hydride's metal and 0.1 ± 0.2 from an O beside a vacancy. Beside a charged defect that was alone, with no free carriers, the shifts would be roughly 0.2 eV higher for each positive charge and lower for each negative one, which can be 100% of them, and that isn't added. The few drawn atoms leave the zero of the shifts with a hole unsure by about 0.04 eV, or 8% of a shift of 0.5 eV. In five defects' cells, a cutoff of 600 eV or four k-points moved r²SCAN's shifts by at most 0.01 eV, or 2% of their mean size. Between gases, such shifts were within about 5% of those of PySCF with all electrons, though each metal had only two or three gases. No larger cell was tried, and no second code has repeated a film.", "lab_check": "Against hydroxyls' measured O 1s shifts in eight crystalline hydroxides and oxyhydroxides, r²SCAN's were 14% (0.16 eV) off on average, mostly too small, which passes our bar of 25%. LAK's and HSE06's were 12% off. In amorphous InGaZnO₄, ZnGa₂O₄ and ZnAl₂O₄, seven separations of O 1s from a metal's line, less the same in that metal's own oxide, were 92% (0.23 eV) off in r²SCAN, which misses that bar, though the sources themselves scatter by 0.1 to 0.3 eV. The shifts of metal–metal bonds in GaSe and InSe had the right sign and were 33% too small, but are too few for a test. No shift at a vacancy or a hydride was checked.", "series": "XPS shifts: oxygen vacancies in amorphous In–Ga oxide (In:Ga = 3:1)", "cell": {"name": "cell 6, site 151", "atoms_with_no_defect": "In54 Ga18 O108", "side_Å": 13.28, "film's_density_g/cm³": 6.51}, "charge": "0", "metals_about_the_vacant_site_in_the_perfect_film": "In2Ga", "atoms_within_4_Å_of_the_defect_or_described_below,_by_their_numbers_in_this_cell,_xyz_in_Å": "the vacant site: 0.00 0.00 0.00; In 30: -0.89 0.83 -1.40; In 33: -0.79 0.47 1.85; Ga 58: 0.30 -2.11 -0.14; O 155: -1.12 -1.73 1.30; O 84: 1.71 -1.92 1.06; O 80: 0.66 2.27 -1.59; O 120: -1.33 -2.36 -1.22; O 148: -0.16 -0.27 -3.23; O 107: 1.51 -2.27 -1.82; O 114: -0.41 2.55 2.04; O 100: 1.40 0.76 2.90; O 79: -3.26 0.04 -0.99; In 9: 2.84 -0.36 1.85; In 16: -3.00 -1.78 0.09; O 76: -2.76 1.39 1.77; O 159: -2.07 2.81 -0.72; Ga 61: 1.78 3.09 -0.40; O 158: -1.18 -0.61 3.70; In 19: -0.24 -2.42 -3.13; O 117: 2.56 2.77 1.25", "about_this_form": ["In r²SCAN this form's highest filled level lies over the conduction edge or within 0.3 eV of it, so in a larger cell the band may take its electrons.", "The perfect film here is a lower form of the cell, to which the search for this defect led, though the drawn atoms are the first form's."], "atoms": [{"line": "O 1s of atom 155", "is": "the most changed O within 4 Å", "neighbours_(and_how_many_O_each_metal_has)": "Ga at 1.91 Å (4 O), Ga at 2.06 Å (5 O), In at 2.24 Å (6 O), In at 2.30 Å (5 O)", "from_the_defect_Å": 2.44, "in_the_perfect_film": "Ga at 1.86 Å (4 O), Ga at 2.09 Å (6 O), In at 2.19 Å (6 O), In at 2.40 Å (6 O)", "moved_from_there_Å": 0.18, "initial-state_shift_in_r²SCAN_eV": 0.36, "of_which_the_change_from_the_perfect_film_eV": 0.53, "shift_with_the_hole_eV": {"r²SCAN": 0.13, "LAK": 0.06, "HSE06": 0.07}}, {"line": "In 3d of atom 30", "is": "a metal with a share of the trapped electrons", "neighbours": "O at 2.12, 2.26, 2.41, 2.46 and 2.53 Å; nearest metal Ga at 3.24 Å", "from_the_defect_Å": 1.85, "in_the_perfect_film": "O at 2.09, 2.11, 2.18, 2.31, 2.31 and 2.40 Å; nearest metal Ga at 3.14 Å", "moved_from_there_Å": 0.23, "s_electrons_gained_in_r²SCAN": 0.14, "initial-state_shift_in_r²SCAN_eV": 0.41, "of_which_the_change_from_the_perfect_film_eV": 0.32, "shift_with_the_hole_eV": {"r²SCAN": -0.43, "LAK": -0.41, "HSE06": -0.54}}, {"line": "In 3d of atom 33", "is": "a metal with a share of the trapped electrons", "neighbours": "O at 2.12, 2.18, 2.18, 2.30 and 2.45 Å; nearest metal Ga at 3.12 Å", "from_the_defect_Å": 2.07, "in_the_perfect_film": "O at 2.12, 2.13, 2.15, 2.19, 2.39 and 2.40 Å; nearest metal Ga at 3.11 Å", "moved_from_there_Å": 0.12, "s_electrons_gained_in_r²SCAN": 0.06, "initial-state_shift_in_r²SCAN_eV": 0.37, "of_which_the_change_from_the_perfect_film_eV": 0.34, "shift_with_the_hole_eV": {"r²SCAN": -0.26, "LAK": -0.29, "HSE06": -0.33}}], "other_atoms_within_4_Å": {"columns": "the atom (and its neighbours), its distance from the defect in Å, its initial-state shift in r²SCAN, and the change in that from the perfect film, in eV", "rows": ["Ga 58 (5 O, was 6 O) 2.13 0.22 0.49", "O 84 (In2Ga) 2.78 -0.12 0.28", "O 80 (In2Ga) 2.85 -0.10 0.09", "O 120 (In3Ga) 2.97 0.31 0.27", "O 148 (In2Ga) 3.25 -0.27 -0.06", "O 107 (In3Ga) 3.28 0.19 0.20", "O 114 (In2Ga) 3.29 -0.51 0.05", "O 100 (In2Ga2) 3.31 0.50 0.00", "O 79 (In3Ga) 3.40 0.33 -0.18", "In 9 (5 O) 3.41 0.10 0.05", "In 16 (6 O) 3.49 0.36 0.10", "O 76 (In4) 3.56 0.03 -0.02", "O 159 (In4) 3.56 -0.35 -0.14", "Ga 61 (4 O) 3.59 -0.07 -0.01", "O 158 (In2Ga) 3.94 -0.12 -0.04", "In 19 (6 O) 3.97 -0.09 0.04", "O 117 (Ga3) 3.98 0.37 0.01"]}, "initial-state_shifts_in_r²SCAN_of_the_cell's_107_O": {"mean_change_from_the_perfect_film_of_the_13_within_4_Å_eV": 0.08, "greatest_eV": {"here": 0.77, "at_the_same_sites_in_the_perfect_film": 0.74}, "number_over_+0.8_eV": {"here": 0, "at_the_same_sites_in_the_perfect_film": 0}}, "mean_seconds_for_one_hole_on_16_vCPUs,_with_the_last_two_starting_from_r²SCAN's_orbitals": {"the start in PBEsol": 276, "r²SCAN": 445, "LAK": 653, "HSE06": 2636}, "run_times": ["r²SCAN ground state, with core levels and field gradients, in VASP, 2 runs (179 to 180 atoms): 709 to 1,369 s each on 16 vCPUs (AMD EPYC).", "single points with a core hole in r²SCAN, then LAK, then HSE06, in VASP, 3 runs (179 atoms): 3,150 to 4,904 s each on 16 vCPUs (AMD EPYC, Intel Xeon).", "LAK ground state, with core levels and field gradients, in VASP (179 atoms): 866 s on 16 vCPUs (AMD EPYC).", "HSE06 ground state, with core levels and field gradients, in VASP (179 atoms): 3,952 s on 16 vCPUs (AMD EPYC)."]}